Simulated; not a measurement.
{"formula": "C5H5CuIN3O2", "space_group": "P2_1/c", "property": "electric field gradients and quadrupole couplings", "method": {"name": "r²SCAN+rVV10", "program": "dft", "known_error": "In our tests on 74 crystals, 83 quadrupole couplings of various elements lay typically 10% from the measured ones, and within 25% four times in five, though small ones can be far off."}, "notes": ["The gradients are for atoms at rest. Vzz is the tensor's principal value of largest size. A coupling is the size of eQVzz/h, for the isotope's tabulated quadrupole moment Q (Stone, IAEA, INDC(NDS)-0833, 2021). A site's number counts its element's sites in the structure's order.", "Spin–orbit coupling is left out, which can move the gradients at and beside I. In our tests it moved some heavy elements' by next to nothing, and Bi's in Bi₂Se₃ by over half.", "Our tests had no ²H, and no ¹⁴N in a molecule. Where water or a CH₃, NH₃ or NH₄ group turns, a measured coupling is an average, and can be far smaller.", "The remaining notes are on the crystal's structure and ground state.", "r²SCAN+rVV10 puts Cu's and Ag's filled d levels too high, so such a compound's gap is typically 0.6 to 1.1 eV too narrow, and can close."], "caution": "Some of these results are doubtful; see the notes after them.", "values": {"sites": {"Cu": {"Vzz_1e21_V_per_m2": -4.88, "asymmetry": 0.42, "Vzz_axis": "towards a neighbouring N", "isotope": "63Cu", "quadrupole_coupling_size_MHz": 26.0, "highest_NQR_line_MHz": 13.4}, "C1": {"Vzz_1e21_V_per_m2": 1.92, "asymmetry": 0.61}, "C2": {"Vzz_1e21_V_per_m2": 3.58, "asymmetry": 0.71}, "C3": {"Vzz_1e21_V_per_m2": 3.95, "asymmetry": 0.29}, "C4": {"Vzz_1e21_V_per_m2": 2.82, "asymmetry": 0.72}, "C5": {"Vzz_1e21_V_per_m2": 2.74, "asymmetry": 0.65}, "O1": {"Vzz_1e21_V_per_m2": -21.1, "asymmetry": 0.88, "isotope": "17O", "quadrupole_coupling_size_MHz": 13.1, "highest_NQR_line_MHz": 3.53}, "O2": {"Vzz_1e21_V_per_m2": -21.7, "asymmetry": 0.75, "isotope": "17O", "quadrupole_coupling_size_MHz": 13.4, "highest_NQR_line_MHz": 3.7}, "N1": {"Vzz_1e21_V_per_m2": -5.58, "asymmetry": 0.45, "isotope": "14N", "quadrupole_coupling_size_MHz": 2.76, "highest_NQR_line_MHz": 2.37}, "N2": {"Vzz_1e21_V_per_m2": -6.76, "asymmetry": 0.29, "isotope": "14N", "quadrupole_coupling_size_MHz": 3.34, "highest_NQR_line_MHz": 2.75}, "N3": {"Vzz_1e21_V_per_m2": -2.23, "asymmetry": 0.46, "isotope": "14N", "quadrupole_coupling_size_MHz": 1.1, "highest_NQR_line_MHz": 0.953}, "H1": {"Vzz_1e21_V_per_m2": 2.73, "asymmetry": 0.06, "isotope": "2H", "quadrupole_coupling_size_MHz": 0.189, "highest_NQR_line_MHz": 0.144}, "H2": {"Vzz_1e21_V_per_m2": 2.87, "asymmetry": 0.09, "isotope": "2H", "quadrupole_coupling_size_MHz": 0.199, "highest_NQR_line_MHz": 0.154}, "H3": {"Vzz_1e21_V_per_m2": 2.79, "asymmetry": 0.03, "isotope": "2H", "quadrupole_coupling_size_MHz": 0.193, "highest_NQR_line_MHz": 0.146}, "H4": {"Vzz_1e21_V_per_m2": 3.45, "asymmetry": 0.17, "isotope": "2H", "quadrupole_coupling_size_MHz": 0.239, "highest_NQR_line_MHz": 0.189}, "H5": {"Vzz_1e21_V_per_m2": 3.46, "asymmetry": 0.17, "isotope": "2H", "quadrupole_coupling_size_MHz": 0.239, "highest_NQR_line_MHz": 0.189}, "I": {"Vzz_1e21_V_per_m2": 22.5, "asymmetry": 0.97, "isotope": "127I", "quadrupole_coupling_size_MHz": 375, "highest_NQR_line_MHz": 99.6}}}, "structure": {"cell": {"a": 3.956, "b": 7.539, "c": 27.146, "beta": 87.62}, "sites": [["Cu", "4e", 0.2417, 0.0753, 0.4731], ["C", "4e", 0.0485, 0.2437, 0.8247], ["C", "4e", 0.0358, 0.0425, 0.6189], ["C", "4e", 0.1182, 0.6162, 0.1949], ["C", "4e", 0.1681, 0.2561, 0.8731], ["C", "4e", 0.1606, 0.0366, 0.6658], ["O", "4e", 0.3434, 0.1756, 0.1586], ["O", "4e", 0.478, 0.1735, 0.7232], ["N", "4e", 0.1261, 0.0935, 0.4007], ["N", "4e", 0.3249, 0.12, 0.8932], ["N", "4e", 0.3372, 0.1865, 0.6836], ["H", "4e", 0.0694, 0.1602, 0.5963], ["H", "4e", 0.0904, 0.1222, 0.8041], ["H", "4e", 0.2185, 0.6225, 0.2313], ["H", "4e", 0.3762, 0.0084, 0.8736], ["H", "4e", 0.4106, 0.1307, 0.9278], ["I", "4e", 0.2843, 0.7352, 0.489]], "relaxed_in": "r²SCAN+rVV10", "starting_structure": "a measured one from the Crystallography Open Database"}, "ground_state": {"method": "r²SCAN+rVV10", "program": "dft", "energy_above_hull_meV_per_atom": 340, "magnetic_order": "none"}, "notes_on_the_results": {"notes": ["By Löwdin's projections, Cu's d orbitals hold 9.85 electrons, and dxy + dx²−y² − (dxz + dyz)/2 − dz² is +0.01, with z along the axis of Vzz. These counts move charge from anions to cations, so they compare only between sites with like neighbours, and to about 0.03 electron. A positive imbalance makes Vzz more positive, but uneven p orbitals, which aren't counted, often outweigh it.", "Where the asymmetry is near 1, Vzz's sign and axis say little.", "The remaining notes are on the crystal's structure and ground state.", "Its volume ends 7% smaller than in the measured structure from which it began. The calculation leaves out thermal and zero-point expansion.", "The ground state's band edges weren't searched for again with spin–orbit coupling, so its gap with that may be too wide."]}, "run_times": {"this_property": ["r²SCAN+rVV10 single point with electric field gradients (68 atoms, 56 k-points): 43 s on 16 vCPUs (AMD EPYC).", "r²SCAN+rVV10 single point (68 atoms, 56 k-points): 58 s on 16 vCPUs (AMD EPYC).", "Together these used 27 vCPU-minutes."]}}